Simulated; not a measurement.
{"formula": "Ni2InP", "space_group": "Pmmn", "property": "band gap", "method": {"name": "HSE06, without phonons or spin–orbit coupling, but for the values that name the coupling", "program": "dft", "known_error": "In our tests HSE06 closed several narrow gaps, of up to 0.3 eV, and an optical one of 0.75 eV. A zero can also be false where the real crystal has a lower symmetry."}, "values": {"band_gap_eV": 0.0, "band_gap_with_spin_orbit_eV": 0.0}, "structure": {"origin_choice": 2, "cell": {"a": 3.538, "b": 5.306, "c": 6.138}, "sites": [["Ni", "4e", 0.25, 0.0103, 0.1801], ["In", "2a", 0.25, 0.25, 0.5753], ["P", "2b", 0.25, 0.75, 0.9006]], "relaxed_in": "r²SCAN", "starting_structure": "a calculated one from the Open Quantum Materials Database"}, "ground_state": {"method": "r²SCAN", "program": "dft", "energy_above_hull_meV_per_atom": 0, "band_gap_eV": 0.0, "magnetic_order": "none"}, "notes_on_the_results": {"notes": ["When HSE06 is made self-consistent with spin–orbit coupling, there is still no gap."]}, "run_times": {"this_property": ["HSE06 single point with band energies (8 atoms, 160 k-points, bands at 8 k-points): 1.9 min on 16 vCPUs (AMD EPYC).", "r²SCAN+SOC single point with band energies (8 atoms, 224 k-points, with a search for the band edges over many further k-points): 26 s on 16 vCPUs (AMD EPYC).", "HSE06+SOC single point with band energies (8 atoms, 160 k-points, bands at 5 k-points): 11 min on 16 vCPUs (AMD EPYC).", "Together these used 3.6 vCPU-hours."]}}